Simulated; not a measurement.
{"formula": "La2Pt3AuZn4", "space_group": "P-4m2", "property": "relaxed structure and formation energy", "method": {"name": "r²SCAN", "program": "our DFT code", "known_error": "On alloys and other crystals with few anions or none in our tests, it missed measured formation enthalpies by 0.05 eV per atom and volumes by 1.5% on average. Its competing phases and elements may have used any of our builds. Put on one zero, their energies agreed within 0.13 meV per atom in nine of ten, but about one magnetic run in fifty ended in another state."}, "notes": ["A learned potential took the relaxation's first steps, and DFT finished it. No distortion of lower symmetry was looked for, except any that an order of spins or orbitals brings, so the crystal may be unstable against one.", "The values with spin–orbit coupling rest on a further run, with no atom moved. All the others leave it out. In our tests on six compounds, our DFT code and VASP differed by 0.01 eV per atom on average in the coupling's effect on the formation energy.", "The hull is built from a list of measured and predicted phases of these elements, in the same method. Most of those were relaxed by a learned potential and then loosely by DFT, which in a few left the potential's cell as it was.", "In our tests the cohesive energies of 22 transition metals missed by 0.4 eV per atom on average, and a compound carries its elements' errors in proportion.", "The states at the Fermi level are averaged over about 0.1 eV.", "A label such as Pt1 counts that element's sites, in the structure's order.", "The formation energy is relative to double hcp La, fcc Pt, fcc Au and hcp Zn.", "Our list of phases has no other structure of this formula, so none was compared."], "structure": {"cell": {"a": 4.29, "c": 10.639}, "sites": [["La", "2g", 0, 0.5, 0.2504], ["Pt", "1a", 0, 0, 0], ["Pt", "2g", 0, 0.5, 0.6337], ["Au", "1b", 0.5, 0.5, 0], ["Zn", "1c", 0.5, 0.5, 0.5], ["Zn", "1d", 0, 0, 0.5], ["Zn", "2g", 0, 0.5, 0.869]], "relaxed_in": "r²SCAN", "before_relaxation": {"source": "a calculated one from the Alexandria database", "space_group": "P-4m2", "cell": {"a": 4.348, "c": 10.637}, "sites": [["La", "2g", 0, 0.5, 0.2491], ["Pt", "1a", 0, 0, 0], ["Pt", "2g", 0, 0.5, 0.6333], ["Au", "1b", 0.5, 0.5, 0], ["Zn", "1c", 0.5, 0.5, 0.5], ["Zn", "1d", 0, 0, 0.5], ["Zn", "2g", 0, 0.5, 0.8688]]}}, "values": {"formation_energy_eV_per_atom": -0.802, "energy_above_hull_meV_per_atom": 38, "cohesive_energy_eV_per_atom": 4.22, "band_gap_eV": 0.0, "states_at_fermi_level_per_eV_per_atom": 0.51, "unenhanced_sommerfeld_coefficient_mJ_per_K2_per_mol_of_atoms": 1.21, "density_g_per_cm3": 11.21, "volume_Å3_per_atom": 19.58, "magnetic_order": "none", "formation_energy_with_spin_orbit_eV_per_atom": -0.788, "band_gap_with_spin_orbit_eV": 0.0, "states_at_fermi_level_with_spin_orbit_per_eV_per_atom": 0.52, "dimensions_of_bonding": 3, "is_polar": false, "nearest_neighbours_Å": {"Pt–Zn": 2.5, "Au–Zn": 2.56, "La–Pt": 3.27}, "neighbours": {"La": "6 Pt (4 at 3.27 and 2 at 3.42 Å), 8 Zn (4 at 3.29 and 4 at 3.41 Å) and 2 Au at 3.42 Å", "Pt1": "4 Zn at 2.56 Å, 4 Au at 3.03 Å and 4 La at 3.42 Å [distorted cuboctahedron]", "Pt2": "5 Zn (1 at 2.50 and 4 at 2.57 Å) and 4 La at 3.27 Å", "Au": "4 Zn at 2.56 Å, 4 Pt at 3.03 Å and 4 La at 3.42 Å [distorted cuboctahedron]", "Zn1 and Zn2": "4 Pt at 2.57 Å, 4 Zn at 3.03 Å and 4 La at 3.41 Å [distorted cuboctahedron]", "Zn3": "3 Pt (1 at 2.50 and 2 at 2.56 Å), 2 Au at 2.56 Å and 4 La at 3.29 Å"}, "lowest_mixture_of_other_formulas": [{"formula": "LaPt2Zn2", "space_group": "I4/mmm", "share_of_atoms": 0.5, "formation_energy_eV_per_atom": -0.898, "structure_is_from": "OQMD"}, {"formula": "LaPt2Zn4", "space_group": "P4_2/mnm", "share_of_atoms": 0.35, "formation_energy_eV_per_atom": -0.74, "structure_is_from": "Alexandria"}, {"formula": "LaAu2", "space_group": "Imma", "share_of_atoms": 0.15, "formation_energy_eV_per_atom": -0.883, "structure_is_from": "the Materials Project"}], "energy_above_that_mixture_meV_per_atom": 38}, "notes_on_the_results": {"notes": ["No lower state came from starting with parallel or opposed spins."]}, "run_times": {"relaxation_and_ground_state": ["The learned potential PET-MAD, first guess at the structure, which DFT may not use (10 atoms): 12 s on 4 vCPUs (AMD EPYC).", "Our DFT code, r²SCAN single point, 8 runs (10 atoms): from 12 s (192 k-points, light settings) to 35 s (192 k-points, spin-polarised, light settings) on 4 vCPUs (AMD EPYC), summing to 2.9 min.", "Our DFT code, r²SCAN single point, 4 runs (20 atoms, spin-polarised, light settings): from 16 s (98 k-points) to 34 s (96 k-points) on 16 vCPUs (AMD EPYC), summing to 91 s.", "Our DFT code, r²SCAN relaxation (10 atoms, 196 k-points, 6 steps): 34 s on 4 vCPUs (AMD EPYC).", "Our DFT code, r²SCAN relaxation (10 atoms, 432 k-points, 5 steps): 18 s on 16 vCPUs (AMD EPYC).", "Our DFT code, r²SCAN single point with band energies (10 atoms, 256 k-points, bands at 115 k-points): 13 s on 16 vCPUs (AMD EPYC).", "Our DFT code, r²SCAN single point with density of states (10 atoms, 147 k-points, 1,176-point k-mesh for the density of states): 11 s on 16 vCPUs (AMD EPYC).", "Our DFT code, r²SCAN+SOC single point with density of states (10 atoms, 147 k-points, 1,176-point k-mesh for the density of states): 39 s on 16 vCPUs (AMD EPYC).", "Together these used 60 vCPU-minutes."]}}